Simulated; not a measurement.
{"property": "capture of carriers at a defect's level", "host": "wurtzite AlN", "formula": "AlN", "space_group": "P6_3mc", "defect": "a vacancy of Al next to an interstitial H", "symbol": "v_Al–H_i", "level": "(+1/0)", "series": ["Capture at the levels of v_Al–H_i in wurtzite AlN", "Capture at the (+1/0) level of v_Al in wurtzite AlN, alone and with a neighbouring defect", "Capture at the (+1/0) level of H_i in wurtzite AlN, alone and with a neighbouring defect"], "method": "Every value is calculated by DFT, and not measured, in our plane-wave PAW DFT code. Each is under its method's name: the screened hybrid HSE06; DD-r²SCAN, which is r²SCAN with a share of 1/ε∞ = 0.236 of unscreened exact exchange; the middle-range hybrid HISS; or plain r²SCAN, whose gap is too narrow. The cell has 160 sites, on r²SCAN's lattice, with one mean-value k-point and smooth cutoffs centred on 480 eV (HSE06 and HISS) and 510 eV (DD-r²SCAN and r²SCAN). Each charge's start came from a search of many sites, shapes and spins in r²SCAN and HSE06, on an earlier build. HSE06 relaxed those starts. To find two states that a downhill path joins, one charge's structure is then given the other charge and relaxed. Each method relaxed both states at those spins, and followed each along the line through the minima, with closed shells kept unpolarised. Lower electronic states were searched for at both minima's structures, and not at the other points. The points take a looser SCF tolerance than the default, which moved a test's energy by under 0.2 meV. Where the carrier leaves its orbital on the defect, the difference of the two curves is extended as a straight line. Levels have Kumagai and Oba's correction (Phys. Rev. B 89, 195205), and count from that method's own band edges. The ions beyond the cell are added, as a second vibration that a point charge displaces, to the relaxation energies, Huang–Rhys factors, light, barriers and cross-sections. Cross-sections follow Alkauskas, Yan and Van de Walle (Phys. Rev. B 90, 075202), on each method's anharmonic curves. All take HSE06's electron–phonon coupling with the bands within 26 meV of the edge, uncorrected for the cell's charge, and a point charge's Sommerfeld factor at HSE06's harmonic mean mass. That analysis is by our own code. There is no spin–orbit coupling, dispersion term, vibrational entropy or narrowing of the gap by vibrations.", "lab_check": {"result": "This kind missed most of the marks that were set before it was compared with measurements. Only its levels passed. The figures are HSE06's, mostly for Si, Ge and GaN, and no gate oxide or silicon nitride was checked.", "levels": "Passed in HSE06 and DD-r²SCAN, and missed in the other two. 55 of 57 were found, and missed by 0.13 eV on average (10% of the gap), and by up to 0.67. DD-r²SCAN's missed by 0.13, HISS's by 0.18 and r²SCAN's by 0.28. Differences within a host missed by 0.14 eV, which is 90% of their mean size, though those over 0.2 eV had the right sign in 93% of pairs. The only three in oxides (Ga₂O₃ and ZnO) were all about 0.4 eV too shallow (34 to 71% of their depth). HSE06's gaps of GaN and AlN are 8% too narrow, and the other hybrids' 5 to 16% too wide. Oxides' gaps may be further off.", "relaxation_energies": "Missed. 20 were too large by 0.17 eV on average (53% of the measured mean), as an offset and not a factor, and the other hybrids' were larger still. In GaN about 0.07 eV of that comes from how the measured ones are defined. Changes within a host were good to 28%, and those over 0.1 eV had the right sign in 96% of pairs. Ten phonon energies were 37% too low, largely as they leave out the ions beyond the cell.", "light": "Missed. All 16 energies were too low, by 0.45 eV on average (17%; DD-r²SCAN's missed by 12% and HISS's by 11%) and by up to 1.3 in ZnO, though changes over 0.2 eV within a host all had the right sign. Ten widths in GaN were within 11% on average, but their order was unreliable.", "cross_sections": "Missed badly. 30 of 44 got a value. The 16 that release under three times their relaxation energy were off by a median factor of 10, and by up to 10⁵. The other 14 were off by a median factor of about 6,000, and by up to 10¹⁰ or more, nearly all too low, as were all 7 at attractive centres.", "barriers": "Missed. The cross-sections' own had a value for only 11, which missed by 0.02 eV on average, or as much as their size. Of the 16 classical barriers on the curves, 8 were under 0.1 eV, and the rest were 0.12 to 2.3 eV. So a high barrier or a small cross-section here doesn't show that the real capture is slow."}, "known_error": "A random sample, of 69 levels of 25 defects, was repeated in HSE06 in a cell about twice as large, at one k-point. In gaps over 2 eV the levels moved by 0.3% of the gap on average, the relaxation energies by 1.5% of their mean and the barriers by 5% of theirs. In narrower gaps those were 1.3%, 7% and 27%, the last mostly in a few cases. Cross-sections typically moved under twofold, but at worst by over 10⁵ (in Ge). By the later, fuller set of those repeats, about one in nine distances between the minima, and one in seven Huang–Rhys factors, moved by 10% or more. Searching 26 crossings in all coordinates changed their barriers by about 20% of their mean, and lowered 5 by over 0.1 eV. In a small cell, VASP's HSE06 repeated 172 sums of the two relaxation energies to 0.3% of their mean in the wider gaps, and to 0.5% in the narrower. In one more it ended in another electronic state, and was 55% higher. A barrier that rests on an extended curve is rough. Searching 61 defects again, with three times the random moves, found a lower state at 7 of their 183 stable charges (4%).", "definitions": "Q is the mass-weighted distance along the straight line from the higher charge's minimum (x = 0) to the lower's (x = 1). A charge's relaxation energy is its energy at the other's structure above its own minimum. Its phonon energy is from the cell's curvature along Q about that minimum, and its Huang–Rhys factor counts the phonons in its relaxation. A barrier on the curves is the least classical energy at which the two states meet, with the carrier at its band's edge. Tunnelling or a crossing off the line can make a real activation energy far lower, and a repulsive centre's field adds to it. Marcus's is (released − λ)²/4λ, for the mean relaxation energy λ, where the two are within twofold. A capture is inverted if it releases more than the final charge's relaxation energy. Light's energies are vertical ones, between the level and that band's edge. They're given where they lie in the gap and both charges keep the carrier on the defect, and don't show that it glows. A width is at half height, for a Gaussian. It takes one vibration along the line for all those in the cell, and so is narrower than they would give wherever soft and stiff ones both take part. A cross-section is for direct capture by many phonons alone, into one final structure, and is the coefficient over √(3kT/m), with the density-of-states mass. It leaves out capture through excited or hydrogen-like states, other vibrations, Auger capture and light, so a real one can be far larger. The carrier is taken to be in its band, though many oxides trap holes by themselves. A host's atom between the sites, with an empty site beside it, has sometimes just swung aside by about 1 Å, with its bonds whole. A small v is a vacancy.", "notes_with_values_in_HSE06_unless_they_name_another_method": ["Some of these results are doubtful; see the notes after them."], "band_gap_eV": {"HSE06": 5.59, "DD-r²SCAN": 6.65, "HISS": 6.62, "r²SCAN": 4.91}, "level_above_valence_band_eV": {"HSE06": 1.04, "DD-r²SCAN": 1.64, "HISS": 1.62, "r²SCAN": 0.41}, "distance_between_the_minima_u½Å": {"HSE06": 1.08, "DD-r²SCAN": 1.12, "HISS": 1.14, "r²SCAN": 0.88}, "longest_move_of_an_atom_Å": {"HSE06": 0.13, "DD-r²SCAN": 0.12, "HISS": 0.11, "r²SCAN": 0.07}, "part_of_each_relaxation_energy_from_ions_beyond_the_cell_eV": 0.2, "states": [{"charge": 1, "net_spin_μB": 1, "structure_in_HSE06": "One H lies between the sites, with 1 N at 1.02 Å. A 4-fold site of Al is empty, 0.95 Å from the H.", "relaxation_energy_eV": {"DD-r²SCAN": 0.77, "HISS": 0.85, "r²SCAN": 0.44}, "phonon_energy_meV": {"HSE06": 57, "DD-r²SCAN": 62, "HISS": 64, "r²SCAN": 51}, "Huang_Rhys_factor": {"HSE06": 9.6, "DD-r²SCAN": 11.0, "HISS": 12.0, "r²SCAN": 6.4}}, {"charge": 0, "net_spin_μB": 2, "structure_in_HSE06": "One H lies between the sites, with 1 N at 1.02 Å. A 4-fold site of Al is empty, 0.96 Å from the H.", "relaxation_energy_eV": {"r²SCAN": 0.45}, "phonon_energy_meV": {"HSE06": 52, "DD-r²SCAN": 61, "HISS": 65, "r²SCAN": 52}, "Huang_Rhys_factor": {"HSE06": 7.9, "DD-r²SCAN": 9.0, "HISS": 10.0, "r²SCAN": 6.5}}], "electron_capture": {"reaction": "v_Al–H_i(+1) + e⁻ → v_Al–H_i(0)", "centre": "attractive", "energy_released_eV": {"HSE06": 4.55, "DD-r²SCAN": 5.0, "HISS": 5.0, "r²SCAN": 4.5}, "barrier_rests_on_an_extended_curve_in": "HSE06, DD-r²SCAN and HISS", "barrier_on_the_curves_eV": {"HSE06": "over 2.5", "DD-r²SCAN": "over 2.5", "HISS": "over 2.5", "r²SCAN": "over 2.5"}, "Marcus's_barrier_eV": {"HSE06": "over 2.5", "DD-r²SCAN": "over 2.5", "HISS": "over 2.5", "r²SCAN": "over 2.5"}, "emitted_light_eV": {"HSE06": 4.03, "DD-r²SCAN": 4.36, "HISS": 4.25, "r²SCAN": 4.05}, "its_width_at_0_K_eV": {"r²SCAN": 0.44}, "absorbed_light_that_frees_the_carrier_eV": {"HSE06": 5.19, "DD-r²SCAN": 5.78, "HISS": 5.85}, "doubts_on_the_cross_section": "In HSE06 the capture releases over three times its relaxation energy, where one vibration gives far too little, and other routes usually take over. The coupling was taken at a minimum beyond the stretch over which the curves follow one orbital, so it may be another orbital's. An attractive centre often captures much faster through its hydrogen-like states.", "direct_multiphonon_cross_section_at_300_K_cm²": {"HSE06": "under 1e-24", "DD-r²SCAN": "under 1e-24", "HISS": "under 1e-24", "r²SCAN": "under 1e-24"}, "in_HSE06": {"coupling_eV_per_u½Å": 0.0092, "coupling_taken_at": "v_Al–H_i(+1)", "Sommerfeld_factor_at_300_K": 11.0}}, "hole_capture": {"reaction": "v_Al–H_i(0) + h⁺ → v_Al–H_i(+1)", "centre": "neutral", "energy_released_eV": {"HSE06": 1.04, "DD-r²SCAN": 1.64, "HISS": 1.62, "r²SCAN": 0.41}, "barrier_rests_on_an_extended_curve_in": "DD-r²SCAN", "barrier_on_the_curves_eV": {"HSE06": 0.06, "r²SCAN": 0.0}, "Marcus's_barrier_eV": {"HSE06": 0.09, "DD-r²SCAN": 0.31, "HISS": 0.21, "r²SCAN": 0.0}, "emitted_light_eV": {"HSE06": 0.4, "DD-r²SCAN": 0.87, "HISS": 0.77}, "its_width_at_0_K_eV": {"DD-r²SCAN": 0.57, "HISS": 0.6}, "absorbed_light_that_frees_the_carrier_eV": {"HSE06": 1.56, "DD-r²SCAN": 2.28, "HISS": 2.37, "r²SCAN": 0.86}, "doubts_on_the_cross_section": "The coupling was taken at a minimum beyond the stretch over which the curves follow one orbital, so it may be another orbital's.", "direct_multiphonon_cross_section_at_300_K_cm²": {"HSE06": 4.2e-15, "DD-r²SCAN": 2e-16, "HISS": 6e-16, "r²SCAN": 9.8e-15}, "its_range_among_the_hybrids_in_decades": 1.3, "in_HSE06": {"coupling_eV_per_u½Å": 0.059, "coupling_taken_at": "v_Al–H_i(+1)", "Sommerfeld_factor_at_300_K": 1.0, "coefficient_at_300_K_cm³_per_s": 3.9e-08, "cross_section_cm²": {"150 K": 5.2e-15, "450 K": 4.1e-15}, "its_activation_energy_near_300_K_eV": 0.0}}, "agreement_between_methods": {"the_level_lies": {"in the gap's lower half": "HSE06, DD-r²SCAN, HISS and r²SCAN"}, "the_lower_barrier_on_the_curves_is": {"the hole's": "HSE06, DD-r²SCAN, HISS and r²SCAN"}, "the_electron's_capture_is": {"inverted": "HSE06, DD-r²SCAN, HISS and r²SCAN"}, "the_hole's_capture_is": {"inverted": "HSE06, DD-r²SCAN and HISS", "not inverted": "r²SCAN"}, "range_of_λ_among_the_hybrids_as_percent_of_its_mean": 31}, "atoms_in_HSE06": {"orbital_that_takes_the_carrier": "By Löwdin's projections at x = 0.5 and one k-point, which can make like atoms differ, it has 76% on N2 (mostly p), and 3% on the half of the atoms that is furthest from the defect.", "bonds_and_near_distances_that_change_most_Å_from_+1_to_0": ["N2–N4 3.472 → 3.350", "N2–N3 3.472 → 3.350", "N2–N1 3.333 → 3.239", "N2–Al6 1.892 → 1.831", "N2–Al5 1.891 → 1.830", "Al4–N2 1.895 → 1.838", "Al6–N7 1.890 → 1.922", "Al5–N6 1.890 → 1.922", "Al7–N8 1.895 → 1.923"], "shortest_distances_between_a_vacancy's_neighbours_Å": ["N–N 3.33 → 3.24 (3.07 in the perfect crystal)", "N–N 3.38 → 3.38 (3.11 in the perfect crystal)", "N–N 3.38 → 3.38 (3.11 in the perfect crystal)", "N–N 3.47 → 3.35 (3.07 in the perfect crystal)", "N–N 3.47 → 3.35 (3.07 in the perfect crystal)", "N–N 3.53 → 3.50 (3.11 in the perfect crystal)"], "columns": "atom | place at x = 0, in Å from the defect's middle | move to x = 1, in Å | moments at x = 0 and 1, in μB | Bader charges likewise", "nearest_atoms": ["H1 | 0.39 -0.23 -0.15 | 0.03 -0.02 0.07 | 0.01 0.01 | 0.37 0.40", "N1 | 1.23 -0.71 -0.47 | 0.01 -0.01 -0.01 | 0.01 0.01 | -2.04 -2.08", "N2 | -0.39 0.23 2.29 | 0.00 0.00 -0.13 | -0.69 0.18 | -1.76 -2.27", "N3 | -2.15 -0.79 -0.52 | 0.01 0.01 0.01 | 0.72 0.68 | -1.75 -1.80", "N4 | -0.39 2.26 -0.52 | 0.00 -0.01 0.01 | 0.72 0.68 | -1.74 -1.80", "Al1 | 1.17 -0.68 -2.38 | 0.00 0.00 0.01 | 0.00 0.00 | 2.49 2.48", "Al2 | 2.75 0.24 0.16 | -0.01 0.00 0.01 | 0.00 0.00 | 2.49 2.48", "Al3 | 1.17 -2.50 0.16 | 0.00 0.01 0.01 | 0.00 0.00 | 2.49 2.48", "Al4 | 1.22 -0.70 2.66 | -0.07 0.04 -0.03 | -0.03 0.01 | 2.48 2.48", "Al5 | -2.00 -0.70 2.66 | 0.07 0.04 -0.03 | -0.02 0.01 | 2.48 2.48", "Al6 | -0.39 2.08 2.66 | 0.00 -0.08 -0.03 | -0.02 0.01 | 2.48 2.48", "N5 | 1.17 -0.67 4.55 | 0.01 -0.01 0.00 | -0.04 0.01 | -2.46 -2.48", "N6 | -1.95 -0.67 4.55 | -0.01 -0.01 0.00 | -0.04 0.01 | -2.46 -2.48", "N7 | -0.39 2.03 4.55 | 0.00 0.01 0.00 | -0.04 0.01 | -2.46 -2.48", "Al7 | -0.39 0.23 5.13 | 0.00 0.00 -0.04 | -0.01 0.00 | 2.48 2.48", "N8 | -0.39 0.23 7.03 | 0.00 0.00 -0.01 | 0.00 0.00 | -2.48 -2.48"]}, "curves_in_HSE06": {"columns": "x | Q in u½Å | the cell's energy in eV above its own minimum, of v_Al–H_i(+1) | of v_Al–H_i(0). Brackets mark a point that the curve leaves out, as one charge's electrons are changing their state there or before it, and a dash one that wasn't obtained.", "points": ["-2.45 | -2.64 | 2.592 | (3.753)", "-1.79 | -1.92 | 1.395 | (2.380)", "-1.16 | -1.25 | 0.597 | (1.402)", "-0.56 | -0.60 | 0.140 | (0.734)", "0.00 | 0.00 | 0.000 | (0.321)", "0.25 | 0.27 | 0.028 | 0.188", "0.50 | 0.54 | 0.111 | 0.088", "0.75 | 0.81 | 0.250 | 0.023", "1.00 | 1.08 | 0.444 | 0.000", "1.62 | 1.75 | 1.145 | 0.159", "2.20 | 2.37 | (1.909) | 0.613", "2.79 | 3.00 | – | 1.405", "3.41 | 3.67 | – | 2.602"]}, "host_crystal": {"primitive_cell_Å": ["3.1071 0.0000 0.0000", "-1.5536 2.6908 0.0000", "0.0000 0.0000 4.9789"], "supercell_matrix": [[-4, 0, 0], [1, -2, 2], [2, 5, 0]], "nearest_image_Å": 12.4, "means_over_directions_in_r²SCAN": {"optical_permittivity": 4.24, "static_permittivity": 8.23, "mean_longitudinal_optical_phonon_meV": 113}, "masses_of_one_band_and_valley_in_HSE06": {"electron": {"density_of_states": 0.3, "harmonic_mean": 0.3}, "hole": {"density_of_states": 1.6, "harmonic_mean": 0.64}}}, "notes_on_the_results": {"notes_with_values_in_HSE06_unless_they_name_another_method": ["In the search for starts v_Al–H_i(+1) had another spin within 0.1 eV, so its spin is undecided.", "v_Al–H_i(+1) has opposed moments, and may be a broken-symmetry stand-in for its true spin state.", "In the search for starts v_Al–H_i(0) had another spin within 0.1 eV, so its spin is undecided.", "In HSE06, DD-r²SCAN and HISS v_Al–H_i(0) changes its electronic state on the way to the conduction band, probably as its remaining hole hops to the carrier's atom. Its curve is extended from before that change."]}, "run_times": ["HSE06 relaxation and search for lower electronic states in our DFT code, 3 runs (160 atoms): 21 to 26 s each on one H100.", "HSE06 in our DFT code: both charges' relaxations, the points of both curves, and the searches for lower electronic states (160 atoms): 146 s on one H100.", "HSE06 relaxation of the perfect supercell, and band edges in the primitive cell, in our DFT code (160 atoms): 16 s on one H200.", "HSE06 electron–phonon couplings with the band edges in our DFT code (160 atoms): 96 s on one H100.", "DD-r²SCAN in our DFT code: both charges' relaxations, the points of both curves, and the searches for lower electronic states (160 atoms): 184 s on one H100.", "DD-r²SCAN relaxation of the perfect supercell, and band edges in the primitive cell, in our DFT code (160 atoms): 17 s on one H200.", "HISS in our DFT code: both charges' relaxations, the points of both curves, and the searches for lower electronic states (160 atoms): 262 s on one H100.", "HISS relaxation of the perfect supercell, and band edges in the primitive cell, in our DFT code (160 atoms): 34 s on one H200.", "r²SCAN in our DFT code: both charges' relaxations, the points of both curves, and the searches for lower electronic states (160 atoms): 757 s on 32 vCPUs (AMD EPYC 9755).", "r²SCAN relaxation of the perfect supercell, and band edges in the primitive cell, in our DFT code (160 atoms): 12 s on one H200."]}